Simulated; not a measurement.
{"formula": "NiPt", "space_group": "Pmc2_1", "property": "orbital make-up of the electronic states", "method": {"name": "r²SCAN, with Löwdin's projections of the states", "program": "our DFT code", "known_error": "In our tests on 61 crystals, our DFT code and VASP agreed within 0.05 eV on a centre and 1 point on a share nine times in ten, but another choice of orbitals often changes a share by 10 to 60% of itself, and typically moves a centre by 0.1 eV, or by 0.3 for an early metal's d and 0.7 for a metal's p."}, "notes": ["Our DFT code projects the states on free atoms' orbitals, made orthogonal by Löwdin's method, and our own script averages over energy, so counts and shares are approximate.", "A shell's centre is the mean energy of the middle 80% of its filled states, over all its element's atoms, and its marks are the means around their 10% and 90% points. Its count includes its share of the bonds, so a formally empty shell has one too.", "Energies are from the Fermi level, and states are counted down to −12 eV. A shell may have gaps between its marks, so its centre is a mean and needn't be a level. Weight in a distant band can pull a mark far out, and the centre too.", "Densities of states are of both spins, and are converged to about 5%, except beside narrow peaks and in dips. Those at the Fermi level are averaged over about 0.1 eV, so beside a steep edge they take in its tail.", "The rest of the states lies in shells that aren't named, such as most elements' outer s, or in no orbital, as between the atoms. Most metals' empty p shells aren't projected on, so their neighbours' counts and shares take in part of that weight.", "These states are calculated without spin–orbit coupling, which would split Pt 5d.", "The remaining notes are on the crystal's structure and ground state.", "r²SCAN can give a metal moments that are too large, or that the real one lacks, and can choose the wrong order."], "caution": "The crystal's structure or ground state is in some doubt; see the notes after the results.", "structure": {"cell": {"a": 3.774, "b": 7.939, "c": 5.287}, "sites": [["Ni", "2a", 0, 0.0064, 0], ["Ni", "2a", 0, 0.3253, 0.0188], ["Ni", "2b", 0.5, 0.1617, 0.7645], ["Pt", "2a", 0, 0.3185, 0.5274], ["Pt", "2b", 0.5, 0.1535, 0.2519], ["Pt", "2b", 0.5, 0.4924, 0.7814]], "relaxed_in": "r²SCAN", "starting_structure": "a calculated one from the Alexandria database"}, "values": {"filled_shells": {"Ni 3d": {"electrons_per_atom": 8.7, "centre_eV": -2.17, "lower_mark_eV": -4.4, "upper_mark_eV": -0.6}, "Pt 5d": {"electrons_per_atom": 9.0, "centre_eV": -3.66, "lower_mark_eV": -6.1, "upper_mark_eV": -0.9}}, "states_at_the_fermi_level_per_eV_per_atom": 0.99, "mean_states_per_eV_per_atom_in_ranges_from_the_fermi_level": {"−1.5 to 0 eV": 1.58, "−0.3 to 0 eV": 1.13, "0 to 0.3 eV": 0.93, "0 to 1.5 eV": 0.63}, "shares_at_the_fermi_level_percent": {"Ni 3d": 59, "Pt 5d": 33, "the rest": 8}, "states_at_the_fermi_level_per_eV_per_atom_of_its_element": {"Ni 3d": 1.17, "Pt 5d": 0.65}}, "ground_state": {"method": "r²SCAN", "program": "our DFT code", "energy_above_hull_meV_per_atom": 39, "magnetic_order": "ferromagnetic"}, "notes_on_the_results": {"notes": ["Within 1.5 eV of the Fermi level the density of states, per eV and atom and averaged over about 0.1 eV, is highest (2.18) at the lower end of that range. Within 1.5 eV of the Fermi level it is lowest (0.26) at +1.30 eV.", "The remaining notes are on the crystal's structure and ground state.", "The crystal lies 39 meV per atom above another structure of this formula, one from the Materials Project in space group P4/mmm."]}, "run_times": {"this_property": ["Our DFT code, r²SCAN single point with density of states (12 atoms, 350 k-points, 1,989-point k-mesh for the density of states, spin-polarised): 3.3 min on 16 vCPUs (AMD EPYC)."]}}